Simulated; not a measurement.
{"formula": "Tl4SeI2", "space_group": "Pbam", "property": "electric field gradients and quadrupole couplings", "method": {"name": "r²SCAN+rVV10", "program": "dft", "known_error": "In our tests on 74 crystals, 83 quadrupole couplings of various elements lay typically 10% from the measured ones, and within 25% four times in five, though small ones can be far off."}, "notes": ["The gradients are for atoms at rest. Vzz is the tensor's principal value of largest size. A coupling is the size of eQVzz/h, for the isotope's tabulated quadrupole moment Q (Stone, IAEA, INDC(NDS)-0833, 2021). A site's number counts its element's sites in the structure's order.", "Spin–orbit coupling is left out, which can move the gradients at and beside Tl and I. In our tests it moved some heavy elements' by next to nothing, and Bi's in Bi₂Se₃ by over half.", "We haven't compared a gradient at Tl1 and Tl2 with measurement, so the known error doesn't cover it.", "The remaining notes are on the crystal's structure and ground state.", "Without spin–orbit coupling, a narrow gap in r²SCAN+rVV10 of a compound of Sb, Te, Hg or Tl can be too wide as well as too narrow.", "With spin–orbit coupling a gap in r²SCAN+rVV10 is usually too narrow, so it needn't be nearer the real one than the gap without."], "structure": {"cell": {"a": 9.407, "b": 12.467, "c": 4.521}, "sites": [["Tl", "4g", 0.1361, 0.2207, 0], ["Tl", "4h", 0.2047, 0.9299, 0.5], ["Se", "2a", 0, 0, 0], ["I", "4h", 0.0955, 0.6588, 0.5]], "relaxed_in": "r²SCAN+rVV10", "starting_structure": "a calculated one from the Alexandria database"}, "values": {"sites": {"Tl1": {"Vzz_1e21_V_per_m2": -13.6, "asymmetry": 0.35}, "Tl2": {"Vzz_1e21_V_per_m2": 10.0, "asymmetry": 0.18}, "Se": {"Vzz_1e21_V_per_m2": -5.39, "asymmetry": 0.4}, "I": {"Vzz_1e21_V_per_m2": 11.4, "asymmetry": 0.13, "Vzz_axis": "at 24° to its shortest bond (to Tl)", "isotope": "127I", "quadrupole_coupling_size_MHz": 190, "highest_NQR_line_MHz": 56.8}}}, "ground_state": {"method": "r²SCAN+rVV10", "program": "dft", "energy_above_hull_meV_per_atom": 58, "magnetic_order": "none"}, "notes_on_the_results": {"notes": ["Among the atoms of I, Vzz lies along 2 different directions.", "By Löwdin's projections, I's p orbital along the axis of Vzz holds 1.68 electrons, and the two across it 1.76 each on average. These counts move charge from anions to cations, so they compare only between sites with like neighbours, and to about 0.03 electron. In our tests an imbalance of under 0.2 electron followed the gradient poorly."]}, "run_times": {"this_property": ["r²SCAN+rVV10 single point with electric field gradients (14 atoms, 72 k-points): 50 s on 4 vCPUs (Intel Xeon).", "r²SCAN+rVV10 single point (14 atoms, 72 k-points): 77 s on 4 vCPUs (Intel Xeon).", "Together these used 8.5 vCPU-minutes."]}}